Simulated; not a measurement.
{"formula": "Sr4CaTe5", "space_group": "I4/mmm", "property": "electronic permittivity and Born charges", "method": {"name": "HSE06 perturbation theory, with the ions held, on the structure from r²SCAN+rVV10", "program": "dft", "known_error": "In our tests of HSE06 on 19 crystals without moments, the electronic permittivity was typically 2% from the measured one, and at worst 35% too low."}, "notes": ["The indices and the reflectance, at normal incidence, hold well below the gap and above the vibrations, and the polarisability is by Clausius and Mossotti's relation. A single permittivity is a mean over directions, and the single index and the reflectance follow from the mean electronic permittivity. The principal indices are listed lowest first, and the birefringence is their spread.", "Tensors have x along a and y in the plane of a and b, and a Born tensor is that of the atom at its site's listed position, with a row for each direction of the field. An element's sites are numbered in the structure's order.", "The structure's stability wasn't tested in HSE06.", "The values leave out spin–orbit coupling.", "The remaining notes are on the crystal's structure and ground state.", "The gap in r²SCAN+rVV10 is typically 20 to 30% too narrow, by our tests.", "With spin–orbit coupling a gap in r²SCAN+rVV10 is usually too narrow, so it needn't be nearer the real one than the gap without."], "caution": "Some of these results are doubtful; see the notes after them.", "structure": {"cell": {"a": 4.676, "c": 33.005}, "sites": [["Sr", "4e", 0, 0, 0.199], ["Sr", "4e", 0, 0, 0.4011], ["Ca", "2a", 0, 0, 0], ["Te", "2b", 0, 0, 0.5], ["Te", "4e", 0, 0, 0.0974], ["Te", "4e", 0, 0, 0.3002]], "relaxed_in": "r²SCAN+rVV10", "starting_structure": "a calculated one from the Alexandria database"}, "values": {"electronic_permittivity": 5.4, "refractive_index": 2.32, "principal_refractive_indices": [2.323, 2.324, 2.324], "birefringence": 0.001, "reflectance_below_the_gap": 0.159, "electronic_polarisability_Å3_per_formula_unit": 51.2, "electronic_permittivity_tensor": [[5.4, 0, 0], [0, 5.4, 0], [0, 0, 5.39]], "born_charges_e": [{"site": "Sr1", "mean": 2.37, "tensor": [[2.36, 0, 0], [0, 2.36, 0], [0, 0, 2.39]]}, {"site": "Sr2", "mean": 2.34}, {"site": "Ca", "mean": 2.4, "tensor": [[2.41, 0, 0], [0, 2.41, 0], [0, 0, 2.38]]}, {"site": "Te1", "mean": -2.39, "tensor": [[-2.44, 0, 0], [0, -2.44, 0], [0, 0, -2.29]]}, {"site": "Te2", "mean": -2.35, "tensor": [[-2.32, 0, 0], [0, -2.32, 0], [0, 0, -2.41]]}, {"site": "Te3", "mean": -2.36}]}, "ground_state": {"method": "r²SCAN+rVV10", "program": "dft", "energy_above_hull_meV_per_atom": 10, "magnetic_order": "none"}, "notes_on_the_results": {"notes": ["Those differ slightly, which adds to the error of any difference between the runs, and can by itself fail a check.", "The field's k-mesh was a little too coarse. So HSE06's response is corrected by two thirds of the change that r²SCAN shows from that mesh to a converged one, since HSE06's electronic permittivity changed by about that share in our tests. Uncorrected, the mean electronic permittivity is 5.34."]}, "run_times": {"this_property": ["HSE06 single point (10 atoms, 25 k-points): 14 s on 16 vCPUs (Intel Xeon).", "HSE06 DFPT permittivity and Born charges with their ground state (10 atoms, 25 k-points): 10 min on 32 vCPUs (Intel Xeon).", "r²SCAN DFPT permittivity and Born charges with their ground state (10 atoms, 25 k-points): 5.6 min on 4 vCPUs (Intel Xeon).", "r²SCAN DFPT permittivity and Born charges with their ground state (10 atoms, 49 k-points, further k-points of its own for the field's response): 20 s on 16 vCPUs (AMD EPYC).", "Together these used 6.1 vCPU-hours."]}}